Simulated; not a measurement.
{"formula": "C9H7NO4Zn", "space_group": "C2/c", "property": "point defect", "of": {"defect": "O vacancy", "site": ["O", "8f", 0.0584, 0.097, 0.5719]}, "method": {"name": "HSE06 supercell at one k-point, with the atoms held where r²SCAN+rVV10 left them after a search in PBEsol, and corrected for its size", "program": "VASP 6.6.1, with our DFT code for the band gap and the permittivities, and pydefect 0.10.1 for the correction", "known_error": "Seven anion vacancies' levels were 0.5 eV from measured ones on average."}, "notes": ["The remaining notes are on the crystal's structure and ground state.", "The gap in r²SCAN+rVV10 is typically 20 to 30% too narrow, by our tests."], "caution": "Some of these results are doubtful; see the notes after them.", "structure": {"cell": {"a": 8.498, "b": 13.953, "c": 7.169, "beta": 112.53}, "sites": [["N", "4e", 0, 0.2316, 0.25], ["H", "4e", 0, 0.5061, 0.25], ["H", "8f", 0.1311, 0.2361, 0.8008], ["H", "8f", 0.1512, 0.3185, 0.6243], ["H", "8f", 0.2265, 0.165, 0.118], ["Zn", "4e", 0, 0.0846, 0.25], ["C", "4e", 0, 0.4284, 0.25], ["C", "8f", 0.1385, 0.2787, 0.2503], ["C", "8f", 0.1448, 0.3789, 0.2606], ["C", "8f", 0.1943, 0.0663, 0.7025], ["C", "8f", 0.2208, 0.2805, 0.7653], ["O", "8f", 0.0584, 0.097, 0.5719], ["O", "8f", 0.2093, 0.01, 0.304]], "relaxed_in": "r²SCAN+rVV10", "starting_structure": "a measured one from the Crystallography Open Database"}, "values": {"host_band_gap_eV": 4.69, "stable_charges": [2, 1, 0, -1], "transition_levels": [{"charges": "+2/+1", "above_valence_band_eV": 0.69, "below_conduction_band_eV": 4.0}, {"charges": "+1/0", "above_valence_band_eV": 2.08, "below_conduction_band_eV": 2.62}, {"charges": "0/-1", "above_valence_band_eV": 4.45, "below_conduction_band_eV": 0.25}]}, "ground_state": {"method": "r²SCAN+rVV10", "program": "our DFT code", "energy_above_hull_meV_per_atom": 161, "magnetic_order": "none"}, "notes_on_the_results": {"notes": ["Charges from +2 to −2 were calculated, in a supercell of 88 atoms whose images lie 8.5 Å apart. There, at one mean-value k-point, away from Γ, VASP relaxed ten defect structures with PBEsol, and then, with r²SCAN+rVV10, the best at each charge that the defect held. A relaxation stops, often at its first step in the second functional, once it is predicted to gain under 4 meV more in the first or 8 meV in the second, and that gain is counted. One that runs out of steps may have up to 50 meV left. The size correction (after Kumagai and Oba) uses a static permittivity of 4.2 to 5.0 by axis. Of two sites it is on the one that is lowest at a charge of 0, by 0.46 eV in PBEsol. Its other charges were started only there, and on another site its levels may differ.", "VASP then ran HSE06 on four of the defect's structures and on the perfect cell, with the atoms held. Those are the states that were stable in r²SCAN or might become so, and the hybrid hasn't tested any other charge. The valence-band top is the perfect cell's highest level, moved by r²SCAN's step from its k-point to the true top, and the gap of 4.7 eV is HSE06's by our DFT code.", "As the Fermi level rises through the gap, the defect's charge goes from +2 to +1, then 0, then −1. (+2/+1) lies 0.69 eV above the valence-band top and 4.00 eV below the conduction-band bottom. (+1/0) lies 2.08 eV above the valence-band top and 2.62 eV below the conduction-band bottom. (0/−1) lies 4.45 eV above the valence-band top and 0.25 eV below the conduction-band bottom.", "Counting from the valence-band top, the study from r²SCAN+rVV10's energies, in the same gap, has (+2/+1) at 0.58 eV; (+1/0) at 2.01 eV; (0/−1) at 4.17 eV.", "At a charge of 0, its nearest C (at first 1.25 Å away) moves about 0.15 Å inwards. At a charge of −1, with one unpaired electron and 68% of the atoms' spin on two C and one O, its nearest C (at first 1.25 Å away) moves about 0.1 Å inwards. At a charge of +1, with one unpaired electron and 81% of the atoms' spin on one C and one O, its nearest C (at first 1.25 Å away) moves about 0.25 Å outwards. At a charge of +2, its nearest C (at first 1.25 Å away) moves about 0.6 Å outwards.", "In the study in r²SCAN, the last hole at a charge of +2 is bound hardly more deeply, if at all, than one that traps itself in the perfect crystal, which gains 0.59 eV with its self-interaction avoided. So it may belong or pass to the host, and that charge may not be stable. In the study in r²SCAN, the last electron at a charge of −1 is bound hardly more deeply, if at all, than one that traps itself in the perfect crystal, which gains 0.39 eV with its self-interaction avoided. So it may belong or pass to the host, and that charge may not be stable. HSE06 often makes so wide a gap too narrow, by a few tenths of an eV or, in the widest, by over 2 eV, so levels may lie further from one edge or both than is given, and one just inside the true gap may be missed."]}, "run_times": {"this_property": ["Our DFT code, r²SCAN single point (44 atoms, 24 k-points): 13 s on 4 vCPUs (AMD EPYC).", "Our DFT code, r²SCAN single point (44 atoms, 120 k-points): 17 s on 16 vCPUs (AMD EPYC).", "Our DFT code, r²SCAN single point with band energies, 2 runs (44 atoms, 24 k-points): 9 s (bands at 38 k-points) and 17 s (bands at 81 k-points) on 16 vCPUs (AMD EPYC).", "Our DFT code, HSE06 single point with band energies (44 atoms, 20 k-points, bands at 2 k-points): 2.2 min on 16 vCPUs (AMD EPYC).", "Our DFT code, r²SCAN single point with band energies (44 atoms, 60 k-points, bands at 4 k-points): 12 s on 16 vCPUs (AMD EPYC).", "Our DFT code, r²SCAN DFPT Γ-point phonons, permittivity and Born charges with their ground state (44 atoms, 24 k-points, further k-points of its own for the field's response): 76 s on 16 vCPUs (AMD EPYC).", "pydefect, finite-size charge corrections, 15 runs: 2 s each on 4 vCPUs (AMD EPYC), summing to 30 s.", "Its runs, timed or not, include those on the perfect crystal, and the semilocal search for the defect's structures."]}}